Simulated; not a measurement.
{"formula": "AgCuIn2Sn2S8", "space_group": "Imm2", "property": "effective masses", "method": {"name": "r²SCAN without spin–orbit coupling or phonons, as the bare bands' conductivity masses, averaged over each edge's carriers at 300 K", "program": "The DFT code and BoltzTraP2 26.3.1"}, "notes": ["A carrier's mass is the harmonic mean over directions.", "The distance to the next band is the least at one k-point, among the states within 0.1 eV of the edge.", "Coordinates of k are in the reciprocal axes of the conventional cell.", "The remaining notes are on the crystal's structure and ground state.", "r²SCAN puts Cu's and Ag's filled d levels too high, so such a compound's gap is typically 0.6 to 1.1 eV too narrow, and can close."], "caution": "Some of these results are doubtful; see the notes after them.", "structure": {"cell": {"a": 7.56, "b": 7.547, "c": 10.67}, "sites": [["Ag", "2a", 0, 0, 0], ["Cu", "2b", 0, 0.5, 0.2332], ["In", "4d", 0, 0.2488, 0.6172], ["Sn", "4c", 0.25, 0, 0.3679], ["S", "4c", 0.2437, 0, 0.6101], ["S", "4c", 0.267, 0, 0.1305], ["S", "4d", 0, 0.2427, 0.3669], ["S", "4d", 0, 0.2672, 0.8636]], "relaxed_in": "r²SCAN", "starting_structure": "a calculated one from the Materials Project"}, "values": {"electron_mass_mₑ": 0.21, "electron_masses_by_direction_mₑ": {"along b": 0.17, "along c": 0.23, "along a": 0.27}, "electron_density_of_states_mass_mₑ": 0.19, "effective_density_of_conduction_states_at_300_K_per_cm3": 2.2e+18, "conduction_bottom_at": "Γ", "distance_to_the_next_conduction_band_eV": 0.1, "hole_mass_mₑ": 1.4, "hole_masses_by_direction_mₑ": {"along a": 1.2, "along b": 1.4, "along c": 1.7}, "hole_density_of_states_mass_mₑ": 6.6, "effective_density_of_valence_states_at_300_K_per_cm3": 4.2e+20, "valence_top_at": "near k = (0, 0.46, 0.02)", "distance_to_the_next_valence_band_eV": 0.0}, "ground_state": {"method": "r²SCAN", "program": "dft", "energy_above_hull_meV_per_atom": 9, "magnetic_order": "none"}, "notes_on_the_results": {"notes": ["The gap of these bands, 0.76 eV, is well under HSE06's with spin–orbit coupling, 1.38, so a light band's mass is probably too light."], "on_the_method": {"known_error": "These bands' gap is far from HSE06's, which our tests don't cover, and a light band's mass can then be off by a factor of two or more."}}, "run_times": {"this_property": ["r²SCAN single point with band energies, 2 runs (14 atoms, 72 k-points): 35 s (bands at 1 k-point) and 49 s (bands at 38 k-points) on 4 vCPUs (AMD EPYC).", "r²SCAN single point with band energies, 5 runs (14 atoms, 72 k-points): from 33 s (bands at 258 k-points) to 50 s (bands at 320 k-points) on 16 vCPUs (AMD EPYC), summing to 3.4 min.", "BoltzTraP2, band interpolation and Boltzmann transport (14 atoms, 9 bands, 766 irreducible k-points): 20 s on 4 vCPUs (Intel Xeon).", "Together these used 61 vCPU-minutes."]}}